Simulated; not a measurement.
{"formula": "ZrAl8C7", "space_group": "R-3m", "property": "a calculation that gave no result", "of": {"calculation": "a search for hops corrected by DFT", "settings": {"ion": "Al", "by": "interstitial", "directions": 1}}, "method": {"name": "a search for hops corrected by DFT, for the crystal as relaxed in r²SCAN", "program": "UPET 0.3.1, and the DFT code"}, "caution": "The crystal's structure or ground state is in some doubt; see the notes after the results.", "structure": {"cell": {"a": 3.343, "c": 57.826}, "sites": [["Zr", "3a", 0, 0, 0], ["Al", "6c", 0, 0, 0.1839], ["Al", "6c", 0, 0, 0.2544], ["Al", "6c", 0, 0, 0.3733], ["Al", "6c", 0, 0, 0.4438], ["C", "3b", 0, 0, 0.5], ["C", "6c", 0, 0, 0.217], ["C", "6c", 0, 0, 0.3095], ["C", "6c", 0, 0, 0.4066]], "relaxed_in": "r²SCAN", "starting_structure": "a calculated one from the Materials Cloud three-dimensional crystals database, as copied in the data set Massive Atomic Diversity"}, "ground_state": {"method": "r²SCAN", "program": "dft", "energy_above_hull_meV_per_atom": 11, "magnetic_order": "none"}, "notes_on_the_results": {"notes": ["No barrier is given for interstitial Al, since DFT didn't settle the saddle in 10 steps from the learned potential's structure. The search ran in the learned potential PET-OMat, in a supercell of 112 atoms that repeats every 8.8 Å, with the crystal's lattice held. The interstitial is neutral, since the crystal is a metal. As the potential relaxes it, without DFT, the interstitial can rest in several forms. Form A is at (0.00, 0.00, 0.06), with 3 C at 2.01 Å and 6 Al at 2.44 to 2.49 Å. Form B, which is 0.34 eV higher, is at (0.67, 0.33, 0.21), with 3 C at 1.93 Å and 6 Al at 2.43 to 2.50 Å. Form C, which is 0.36 eV higher, is a pair of Al atoms 2.44 Å apart that share one Al4 site. Form D, which is 0.48 eV higher, is at (0.67, 0.33, 0.24), with 6 C at 2.16 to 2.26 Å and 6 Al at 2.40 to 2.50 Å. Energies are counted from the interstitial's lowest form, and the potential's values, with the same correction for the cell's size, are in brackets. Those values, all of the potential's other figures below and the lengths of the hops come from structures that the potential relaxed and DFT didn't. The interstitial's hops calculated in r²SCAN are one from form B to form B, in which 2 atoms move together, by 2.30 and 2.29 Å, with its saddle at 1.22 eV (1.23); one from form A to form A, in which 2 atoms move together, by 2.18 and 2.18 Å, at 1.25 eV (1.08). DFT's steps broke off before they had settled the saddle at 1.22 eV, so that energy is only the last step's, and is no result. The potential's own energies, on structures that it relaxed and DFT didn't, give 1.08 eV. Taken as they stand, DFT's give a path in the ab plane at 1.22 eV, which includes −0.03 eV for the cell's size, from structures that the potential relaxed and DFT didn't. That figure comes from a run that broke down, so it is no result. Within one search, any second potential only recalculates the energies, with no atom moved, and its figures aren't given here.", "The remaining notes are on the crystal's structure and ground state.", "The ground state's bands, in r²SCAN, touch or overlap only slightly, and that functional can close a real gap."]}, "run_times": {"this_calculation": ["The learned potential PET-MAD, relaxations and nudged elastic bands for an interstitial's hops, then single points of the smaller cell in PET-OMat (113 atoms, at least 30 paths, minima and saddles relaxed again with 225 atoms): 97 min on 16 vCPUs (Intel Xeon).", "The learned potential PET-OMat, relaxations and nudged elastic bands for an interstitial's hops, then single points of the smaller cell in PET-MAD (113 atoms, at least 16 paths, minima and saddles relaxed again with 225 atoms): 45 min on 16 vCPUs (Intel Xeon).", "The learned potential PET-OMat, finite-difference Hessian to precondition DFT's steps, 3 runs (113 atoms): 79 to 82 s each on 4 vCPUs (AMD EPYC), summing to 4.0 min.", "r²SCAN single point, 18 runs (113 atoms, 49 k-points): 49 s to 2.6 min each on 16 vCPUs (AMD EPYC), summing to 36 min.", "Together these used 48 vCPU-hours."]}}